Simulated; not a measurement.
{"material": "amorphous GeO₂", "defect": "C in place of O", "method": "These results are calculated by density functional theory, in the hybrid HSE06 unless a key names another functional. The film is modelled by 6 periodic cells, with no surface, which were chosen from 11 for a low energy and a wide gap. First the learned potential PET-MAD-S 1.6 quenched them from the melt at about 60 K/ps, with springs to keep hot anions from pairing. r²SCAN then aged each by keeping whichever of over 100 local disturbances lowered it, and r²SCAN+rVV10 relaxed it to zero stress. Plain r²SCAN then relaxed its atoms once more. Each site is a random O atom of a cell. The film only relaxes about the defect, and isn't melted or annealed with it, so an impurity that was there during growth may be bonded otherwise. Our plane-wave PAW DFT code relaxed each charge at fixed volume and spin, first in r²SCAN (500 eV) from distorted starts and from the neighbouring charges' structures, and then in HSE06 (450 eV) from the best of those, at the k-point (¼, ¼, ¼), with Γ too for the band edges. Spin–orbit coupling and zero-point motion are left out. Charged cells have Kumagai and Oba's correction, and vertical levels that of Gake et al., both in our own code, with the film's dielectric constants from perturbation theory in r²SCAN, at Γ in one to three of its cells. A carrier that is trapped away from the defect gets a point charge of its own, even in a neutral cell. Where such a neutral has one pair and no spin, the defect's point charge is shifted by the dipole of the ions' moves. With a distant carrier the correction is rough, and can be off by more than the error stated below.", "known_error": "In our tests, mostly on vacancies, H and main-group guests in oxides and nitrides, a site's thermodynamic level in HSE06 moved by 0.05 eV in VASP at the same structures (root mean square), by 0.2 in a cell four times as large, and by 0.2 with 60% more starts, which moved a mean of six sites by 0.1. Most hardly moved, and a few by 1 eV or more. Those starts moved HSE06's vertical levels by 0.4 eV, and formation energies in both HSE06 and r²SCAN by 0.2, apart from two sites in Si₃N₄. Where we compared them, HSE06's gaps of such cells lay from about 1.5 eV under measured ones (SiO₂ and AlN) to about 1 over (Nb₂O₅), so whether a level near an edge is in a real film's gap isn't settled.", "check_against_measurements": "In HSE06, eleven vertical levels in amorphous oxides were 0.9 eV from measured absorption, photoemission and detrapping energies (root mean square), which misses our bar of 0.6, though an absorption also has the attraction that these leave out. The error in a change was 1.2 eV, against 2.1 for predicting none. HSE06's thermodynamic levels in two silicate glasses failed against redox potentials in melts: under 80% of pairs were in order, and changes were worse than predicting none. A melt compensates each charge and these cells don't, and the errors follow the defect's charge, by about 1 eV for each unit.", "definitions": "A level is the Fermi level at which two relaxed charges are equal in energy, whatever barrier lies between them. A vertical level keeps the atoms of its first charge, and has no attraction between electron and hole. Each method's edges are its own highest filled and lowest empty levels of the same cell with nothing added. They can be tail states, and they and the film's own traps can lie on the miscoordinated atoms that a fast quench leaves. U is the level at which a charge gains an electron less that at which it loses one. It is given only at sites where every carrier is on or beside the defect, so its mean needn't be the difference of the mean levels. A carrier counts as spread if under about half of it lies in a sphere of 15 atoms' volume. So small a cell can't hold a shallow, hydrogen-like state. A state with no unpaired electron is spin-restricted. Some vertical levels' final states were also tried with two unpaired electrons, of parallel or opposed spins, and the lowest that is on or beside the defect counts. Each method has its own state of each charge, which is the lowest that it found before any correction, except that one with a spread carrier has to be 0.7 eV lower to count, and one with a carrier trapped elsewhere 0.5 eV. Charges that weren't tried can be lower, as the film itself can trap further carriers. A bond is any contact within 0.45 Å of the covalent radii's sum that no third atom bridges at over 80°. But two cations, or two anions, that have two N or O neighbours in common count as bonded only if they share a filled orbital near the gap. Formation energies have the Fermi level at the method's own valence edge, and exchange atoms with graphite and O₂ molecules. They leave out what the glass itself gained, where undoing the defect shows a gain. An atom's spin or share is that in its Voronoi cell. Where a state lists contacts between the film's cations, two that have an N or O neighbour in common appear only if they share a filled orbital near the gap. A real bond can be missing from that list.", "charges_tried": ["+2", "+1", "0", "−1", "−2"], "site": "2 of 6", "place_angstrom": [2.59, 8.61, 5.21], "bonds_of_the_O_that_was_there_in_r2scan": "Ge at 1.74, Ge at 1.75 Å", "the_host_cells_atoms_by_number_of_bonds_in_r2scan": {"Ge": {"4": 36}, "O": {"2": 72}}, "structure_before_relaxing_made_from_the_r2scan_host": {"lattice_angstrom": [[11.994, -0.055, -0.457], [-0.064, 13.009, -0.021], [-0.457, 0.013, 11.754]], "positions_angstrom": {"Ge1": [7.3, 2.34, 7.74], "Ge2": [1.09, 11.44, 0.11], "Ge3": [5.47, 3.15, 1.85], "Ge4": [3.83, 7.28, 7.82], "Ge5": [9.53, 8.63, 2.75], "Ge6": [8.11, 8.25, 7.25], "Ge7": [3.83, 7.45, 4.79], "Ge8": [6.72, 4.62, 4.1], "Ge9": [0.98, 6.2, 7.11], "Ge10": [3.81, 0.71, 3.23], "Ge11": [1.48, 1.6, 10.77], "Ge12": [1.47, 12.85, 5.11], "Ge13": [7.43, 9.04, 10.18], "Ge14": [3.12, 9.73, 11.31], "Ge15": [3.67, 4.79, 3.41], "Ge16": [11.74, 3.31, 0.39], "Ge17": [9.01, 2.86, 5.45], "Ge18": [10.55, 12.72, -0.31], "Ge19": [7.4, 6.18, 11.47], "Ge20": [8.37, 11.04, 0.94], "Ge21": [4.8, 7.33, 10.65], "Ge22": [1.98, 1.33, 7.74], "Ge23": [4.63, 1.23, 11.28], "Ge24": [10.37, 5.74, 1.64], "Ge25": [10.98, 8.35, 5.73], "Ge26": [3.99, 10.48, 8.29], "Ge27": [5.05, 0.28, 8.36], "Ge28": [9.55, 2.2, 9.81], "Ge29": [11.16, 3.31, 3.51], "Ge30": [7.72, 5.34, 8.5], "Ge31": [1.89, 3.65, 5.6], "Ge32": [5.19, 11.58, 1.57], "Ge33": [1.78, 9.92, 6.02], "Ge34": [0.87, 13.34, 2.28], "Ge35": [10.55, 4.41, 7.74], "Ge36": [6.94, 7.78, 4.35], "O37": [7.86, 2.24, 9.4], "O38": [2.5, 1.13, 2.12], "O39": [5.7, 6.48, 11.89], "O40": [-1.41, 2.97, 9.07], "O41": [10.24, 8.97, 4.3], "O42": [6.8, 4.12, 2.42], "O43": [7.4, 3.29, 4.96], "O44": [4.49, 12.12, 3.08], "O45": [7.03, 4.07, 7.52], "O46": [4.67, 12.85, 0.51], "O47": [6.0, 2.44, 0.37], "O48": [1.86, 9.96, -0.32], "O49": [9.89, 4.22, 6.12], "O50": [8.22, 7.65, 10.91], "O51": [9.85, 2.27, 4.05], "O52": [0.22, 9.52, 6.7], "O53": [3.33, 0.41, 8.34], "O54": [7.82, 8.27, 2.91], "O55": [1.02, 1.81, 9.09], "O56": [7.39, 8.74, 5.74], "O57": [11.37, 11.22, -0.68], "O58": [0.21, 3.27, 5.37], "O59": [2.58, 3.56, 4.01], "O60": [3.15, 2.06, 10.89], "O61": [9.46, 5.46, 8.6], "O62": [4.46, 10.11, 1.01], "O63": [5.26, 8.08, 3.99], "O64": [5.27, 11.62, 7.91], "O65": [11.98, 2.78, 2.06], "O66": [4.09, 4.27, 1.8], "O67": [0.99, 0.32, 6.7], "O68": [3.06, 6.42, 3.59], "O69": [5.6, 0.65, 9.97], "O70": [11.61, 5.08, 0.57], "O71": [0.65, 2.89, 11.63], "O72": [2.58, 10.77, 7.31], "O73": [4.51, 8.89, 7.85], "O74": [4.41, 6.71, 6.28], "O75": [2.59, 2.71, 6.87], "O76": [0.31, 13.44, 3.92], "O77": [5.04, 4.74, 4.51], "O78": [6.9, 11.31, 1.81], "O79": [9.74, 2.93, 11.39], "O80": [2.06, 7.32, 7.94], "O81": [3.62, 10.73, 9.97], "O82": [7.93, 9.41, 8.55], "O83": [9.83, 8.08, 7.01], "O84": [5.72, 8.79, 10.31], "O85": [9.55, 10.11, 1.82], "O86": [4.5, 6.4, 9.18], "O87": [2.08, 5.3, 6.12], "O88": [3.26, 7.99, 11.12], "O89": [7.21, 6.86, 7.81], "O90": [7.19, 5.08, 10.13], "O91": [11.65, 13.74, 0.64], "O92": [10.46, 4.89, 3.18], "O93": [1.53, 11.14, 4.8], "O94": [1.25, 11.67, 1.85], "O95": [-2.0, 0.58, 10.39], "O96": [11.81, 6.82, 5.54], "O97": [8.61, 1.74, 6.73], "O98": [5.07, 1.9, 3.04], "O99": [8.75, 5.49, 1.02], "O100": [12.15, 5.08, 7.77], "O101": [1.73, 12.87, -0.7], "O102": [9.11, 12.6, 0.67], "O103": [3.1, 0.61, 4.83], "O104": [7.48, 6.12, 4.56], "O105": [7.74, 10.5, 11.05], "O106": [5.89, 1.41, 7.34], "O107": [10.54, 7.45, 1.95], "C108": [2.59, 8.61, 5.21]}}, "gap_in_hse06_ev": 5.3, "gap_in_r2scan_ev": 4.03, "levels": [{"charges": "+2/+1", "above_valence_edge_in_hse06_ev": null, "below_conduction_edge_in_hse06_ev": null, "above_valence_edge_in_r2scan_ev": 2.14, "notes_on_hse06": ["Here there is no value, as our model of point charges can't reliably place the carriers of charge +2 and +1."]}, {"charges": "+1/0", "above_valence_edge_in_hse06_ev": null, "below_conduction_edge_in_hse06_ev": null, "above_valence_edge_in_r2scan_ev": 1.4, "notes_on_hse06": ["Here there is no value, as our model of point charges can't reliably place the carriers of charge +1."]}, {"charges": "0/−1", "above_valence_edge_in_hse06_ev": 4.88, "below_conduction_edge_in_hse06_ev": 0.42, "above_valence_edge_in_r2scan_ev": 3.83, "notes_on_hse06": ["Here a carrier lies mainly on the film's atoms beyond the defect's first neighbours at charge 0, in a trap that the film has anyway or that the defect made."]}, {"charges": "−1/−2", "above_valence_edge_in_hse06_ev": 4.78, "below_conduction_edge_in_hse06_ev": 0.52, "above_valence_edge_in_r2scan_ev": 3.93}, {"charges": "+2/0", "above_valence_edge_in_hse06_ev": null, "below_conduction_edge_in_hse06_ev": null, "above_valence_edge_in_r2scan_ev": 1.77, "notes_on_hse06": ["Here there is no value, as our model of point charges can't reliably place the carriers of charge +2."]}, {"charges": "0/−2", "above_valence_edge_in_hse06_ev": 4.83, "below_conduction_edge_in_hse06_ev": 0.47, "above_valence_edge_in_r2scan_ev": 3.88, "notes_on_hse06": ["Here a carrier lies mainly on the film's atoms beyond the defect's first neighbours at charge 0, in a trap that the film has anyway or that the defect made."]}], "vertical_levels": [{"from_charge": "−1", "to_charge": "0", "above_valence_edge_in_hse06_ev": 1.3, "below_conduction_edge_in_hse06_ev": 4.0}, {"from_charge": "−1", "to_charge": "−2", "above_valence_edge_in_hse06_ev": 6.08, "below_conduction_edge_in_hse06_ev": -0.78, "notes_on_hse06": ["Here it lies within the conduction band."]}, {"from_charge": "−2", "to_charge": "−1", "above_valence_edge_in_hse06_ev": 2.91, "below_conduction_edge_in_hse06_ev": 2.39}], "states_in_hse06": [{"charge": "+2", "unpaired_electrons": 0, "carriers": "some trapped elsewhere in the film", "lowest_of_the_charges_tried_at_fermi_levels": "unknown, as one charge has no reliable energy", "formation_energy_in_r2scan_ev": 1.99, "bonds_of_the_added_C": "O at 1.11, Ge at 2.31 Å", "new_bonds_between_anions": ["O73–C108 at 1.11 Å"], "shortest_new_or_shortened_unbridged_contacts_between_the_films_cations": ["Ge4–Ge26 at 2.51 Å"], "trapped_pairs": [{"what": "a pair of electrons", "mainly_on": [{"atom": "Ge4", "share": 0.16, "from_the_added_atom_angstrom": 4.1, "bonds": "O at 1.75, O at 1.76, O at 1.93, Ge at 2.51 Å"}, {"atom": "O72", "share": 0.13, "from_the_added_atom_angstrom": 5.1, "bonds": "Ge at 1.72, Ge at 1.80 Å"}, {"atom": "Ge26", "share": 0.11, "from_the_added_atom_angstrom": 5.2, "bonds": "O at 1.74, O at 1.75, O at 1.80, Ge at 2.51 Å"}, {"atom": "O86", "share": 0.1, "from_the_added_atom_angstrom": 5.6, "bonds": "Ge at 1.76, Ge at 1.79 Å"}]}], "other_minima": [{"uncorrected_energy_over_this_in_hse06_ev": 0.77, "unpaired_electrons": 0, "carriers": "on or beside the defect"}], "unpaired_electrons_tried_in_either_method": [0, 2], "starts": {"HSE06": 2, "r²SCAN": 16}, "largest_force_ev_per_angstrom": 0.022, "relaxed_positions_of_atoms_that_moved_over_0.15_angstrom": {"Ge1": [7.44, 2.15, 7.81], "Ge3": [5.46, 2.88, 1.97], "Ge4": [3.76, 7.94, 7.69], "Ge5": [9.62, 8.88, 2.48], "Ge6": [7.96, 8.05, 6.98], "Ge7": [4.18, 7.06, 4.44], "Ge8": [6.77, 4.75, 3.99], "Ge9": [0.86, 6.53, 6.83], "Ge10": [3.89, 0.5, 3.49], "Ge12": [1.65, 12.45, 5.42], "Ge13": [7.42, 8.98, 9.91], "Ge14": [3.18, 9.66, 11.51], "Ge15": [3.59, 4.58, 3.39], "Ge16": [11.82, 3.47, 0.45], "Ge17": [8.96, 3.03, 5.46], "Ge18": [10.71, 12.82, -0.26], "Ge19": [7.34, 6.23, 11.34], "Ge20": [8.35, 11.12, 0.59], "Ge21": [4.71, 7.3, 10.41], "Ge23": [4.6, 1.03, 11.35], "Ge24": [10.35, 5.91, 1.51], "Ge25": [10.75, 8.46, 5.49], "Ge26": [3.87, 10.29, 8.57], "Ge27": [5.06, 0.13, 8.41], "Ge28": [9.82, 2.34, 9.81], "Ge29": [11.12, 3.61, 3.5], "Ge30": [7.57, 5.27, 8.39], "Ge31": [1.83, 3.82, 5.79], "Ge33": [1.25, 9.85, 7.1], "Ge34": [0.94, 12.98, 2.51], "Ge35": [10.49, 4.71, 7.73], "Ge36": [7.06, 7.88, 4.03], "O37": [8.15, 2.07, 9.4], "O38": [2.5, 0.9, 2.5], "O39": [5.64, 6.58, 11.71], "O40": [-1.25, 3.29, 9.08], "O41": [10.26, 9.29, 4.06], "O43": [7.35, 3.49, 4.99], "O44": [4.69, 12.0, 3.2], "O45": [6.98, 3.84, 7.61], "O46": [4.53, 12.7, 0.58], "O47": [6.04, 2.12, 0.54], "O49": [9.78, 4.41, 6.16], "O51": [9.86, 2.53, 4.06], "O52": [-0.45, 9.63, 7.07], "O53": [3.39, 0.54, 8.38], "O54": [7.92, 8.5, 2.67], "O55": [1.0, 1.74, 9.24], "O56": [7.2, 8.73, 5.55], "O58": [0.16, 3.8, 5.36], "O59": [2.76, 3.44, 4.37], "O61": [9.28, 5.57, 8.63], "O62": [4.41, 10.0, 1.27], "O63": [5.38, 7.9, 3.54], "O64": [4.98, 11.45, 7.87], "O65": [12.0, 2.98, 2.14], "O66": [4.02, 3.94, 1.86], "O67": [1.06, 0.17, 6.88], "O68": [2.93, 6.21, 3.52], "O69": [5.58, 0.44, 10.05], "O70": [11.66, 5.23, 0.55], "O71": [0.73, 2.89, 11.8], "O72": [2.11, 10.58, 8.4], "O73": [1.77, 9.04, 3.18], "O74": [4.32, 7.43, 6.11], "O75": [2.33, 2.79, 7.05], "O76": [0.48, 12.73, 4.17], "O77": [5.04, 5.22, 4.36], "O78": [6.95, 11.34, 1.59], "O79": [9.86, 3.06, 11.41], "O80": [1.87, 8.04, 7.31], "O81": [4.04, 10.57, 10.28], "O82": [8.05, 9.2, 8.29], "O83": [9.56, 7.63, 6.44], "O84": [5.74, 8.52, 9.66], "O85": [9.61, 10.27, 1.46], "O86": [4.03, 6.68, 8.88], "O87": [2.14, 5.49, 6.28], "O89": [7.03, 6.65, 7.47], "O90": [6.97, 5.16, 10.01], "O91": [11.62, 13.54, 1.07], "O92": [10.38, 5.13, 3.08], "O93": [1.81, 10.68, 5.66], "O94": [1.35, 11.41, 1.85], "O95": [-1.43, 0.84, 10.53], "O96": [11.95, 7.24, 5.1], "O98": [5.06, 1.8, 3.3], "O99": [8.74, 5.59, 0.88], "O100": [11.94, 5.69, 7.62], "O101": [1.78, 12.91, -0.45], "O102": [9.05, 12.67, 0.21], "O103": [3.25, 0.2, 5.11], "O104": [7.62, 6.23, 4.23], "O105": [7.49, 10.45, 10.79], "O106": [6.13, 1.08, 7.43], "O107": [10.57, 7.62, 1.76], "C108": [2.63, 8.63, 3.77]}}, {"charge": "+1", "unpaired_electrons": 1, "carriers": "some trapped elsewhere in the film", "lowest_of_the_charges_tried_at_fermi_levels": "unknown, as one charge has no reliable energy", "formation_energy_in_r2scan_ev": 4.13, "bonds_of_the_added_C": "O at 1.15, Ge at 2.18, Ge at 2.22 Å", "new_bonds_between_anions": ["O73–C108 at 1.15 Å"], "shortest_new_or_shortened_unbridged_contacts_between_the_films_cations": ["Ge4–Ge26 at 2.49 Å"], "atoms_with_most_spin": [{"atom": "O73", "spin": 0.35, "from_the_added_atom_angstrom": 1.2, "bonds": "C at 1.15 Å"}, {"atom": "C108", "spin": 0.17}, {"atom": "Ge33", "spin": 0.12, "from_the_added_atom_angstrom": 2.2, "bonds": "O at 1.70, O at 1.72, O at 1.73, C at 2.22 Å"}, {"atom": "Ge7", "spin": 0.11, "from_the_added_atom_angstrom": 2.2, "bonds": "O at 1.73, O at 1.73, O at 1.75, C at 2.18 Å"}], "trapped_pairs": [{"what": "a pair of electrons", "mainly_on": [{"atom": "Ge4", "share": 0.15, "from_the_added_atom_angstrom": 3.7, "bonds": "O at 1.76, O at 1.76, O at 1.78, Ge at 2.49 Å"}, {"atom": "Ge26", "share": 0.15, "from_the_added_atom_angstrom": 4.4, "bonds": "O at 1.75, O at 1.77, O at 1.79, Ge at 2.49 Å"}, {"atom": "O72", "share": 0.14, "from_the_added_atom_angstrom": 3.3, "bonds": "Ge at 1.70, Ge at 1.79 Å"}, {"atom": "O81", "share": 0.1, "from_the_added_atom_angstrom": 5.8, "bonds": "Ge at 1.74, Ge at 1.75 Å"}]}], "other_minima": [{"uncorrected_energy_over_this_in_hse06_ev": 0.75, "unpaired_electrons": 1, "carriers": "on or beside the defect"}], "unpaired_electrons_tried_in_either_method": [1, 3], "starts": {"HSE06": 2, "r²SCAN": 20}, "largest_force_ev_per_angstrom": 0.026, "relaxed_positions_of_atoms_that_moved_over_0.15_angstrom": {"Ge1": [7.34, 2.15, 7.76], "Ge2": [1.09, 11.45, 0.32], "Ge4": [3.69, 7.71, 7.9], "Ge5": [9.55, 8.72, 2.62], "Ge6": [8.02, 8.08, 7.15], "Ge7": [3.93, 7.35, 4.66], "Ge12": [1.4, 12.97, 5.19], "Ge14": [3.07, 9.68, 11.46], "Ge25": [10.85, 8.31, 5.64], "Ge26": [3.91, 10.14, 8.4], "Ge27": [5.08, 0.02, 8.4], "Ge28": [9.7, 2.22, 9.74], "Ge30": [7.56, 5.2, 8.46], "Ge31": [1.91, 3.73, 5.73], "Ge33": [1.43, 10.06, 6.2], "Ge36": [6.99, 7.82, 4.2], "O37": [8.0, 2.14, 9.37], "O40": [-1.3, 3.03, 8.99], "O45": [6.89, 3.85, 7.58], "O48": [1.85, 9.94, 0.03], "O52": [-0.1, 9.57, 6.84], "O54": [7.84, 8.4, 2.8], "O55": [1.07, 1.71, 9.23], "O58": [0.23, 3.53, 5.38], "O59": [2.73, 3.49, 4.22], "O61": [9.29, 5.34, 8.68], "O63": [5.29, 7.99, 3.79], "O64": [5.18, 11.31, 8.05], "O66": [4.1, 4.13, 1.86], "O69": [5.61, 0.47, 10.01], "O73": [1.74, 8.87, 3.59], "O74": [4.37, 7.27, 6.33], "O75": [2.54, 2.76, 7.01], "O76": [0.3, 13.65, 4.02], "O77": [5.1, 5.02, 4.47], "O80": [1.92, 7.62, 7.75], "O81": [3.39, 10.58, 10.01], "O82": [7.92, 9.25, 8.44], "O83": [9.7, 7.76, 6.81], "O84": [5.64, 8.73, 10.04], "O85": [9.58, 10.18, 1.69], "O86": [4.27, 6.56, 9.1], "O87": [2.16, 5.37, 6.28], "O89": [7.1, 6.67, 7.64], "O90": [6.97, 5.1, 10.08], "O93": [1.2, 11.26, 4.98], "O94": [1.15, 11.74, 2.05], "O95": [-1.76, 0.63, 10.37], "O96": [11.94, 6.97, 5.35], "O100": [12.0, 5.37, 7.76], "O101": [1.77, 12.86, -0.47], "O102": [9.07, 12.63, 0.46], "O104": [7.58, 6.18, 4.36], "O105": [7.6, 10.45, 10.98], "O106": [6.06, 1.03, 7.38], "C108": [2.27, 8.76, 4.61]}}, {"charge": "0", "unpaired_electrons": 0, "carriers": "some trapped elsewhere in the film", "lowest_of_the_charges_tried_at_fermi_levels": "unknown, as one charge has no reliable energy", "formation_energy_in_r2scan_ev": 5.53, "correction_included_in_hse06_ev": 0.07, "bonds_of_the_added_C": "O at 1.19, Ge at 2.02, Ge at 2.05 Å", "new_bonds_between_anions": ["O73–C108 at 1.18 Å"], "shortest_new_or_shortened_unbridged_contacts_between_the_films_cations": ["Ge4–Ge26 at 2.50 Å"], "trapped_pairs": [{"what": "a pair of electrons", "mainly_on": [{"atom": "Ge26", "share": 0.16, "from_the_added_atom_angstrom": 4.3, "bonds": "O at 1.76, O at 1.76, O at 1.78, Ge at 2.50 Å"}, {"atom": "O72", "share": 0.16, "from_the_added_atom_angstrom": 3.3, "bonds": "Ge at 1.74, Ge at 1.76 Å"}, {"atom": "Ge4", "share": 0.15, "from_the_added_atom_angstrom": 3.7, "bonds": "O at 1.75, O at 1.77, O at 1.78, Ge at 2.50 Å"}, {"atom": "O74", "share": 0.13, "from_the_added_atom_angstrom": 3.1, "bonds": "Ge at 1.75, Ge at 1.77 Å"}]}], "other_minima": [{"uncorrected_energy_over_this_in_hse06_ev": 0.7, "unpaired_electrons": 0, "carriers": "on or beside the defect"}, {"uncorrected_energy_over_this_in_hse06_ev": 1.08, "unpaired_electrons": 2, "carriers": "on or beside the defect"}], "unpaired_electrons_tried_in_either_method": [0, 2], "starts": {"HSE06": 4, "r²SCAN": 24}, "largest_force_ev_per_angstrom": 0.056, "relaxed_positions_of_atoms_that_moved_over_0.15_angstrom": {"Ge1": [7.35, 2.15, 7.75], "Ge2": [1.09, 11.46, 0.31], "Ge3": [5.53, 2.99, 1.9], "Ge4": [3.71, 7.72, 7.83], "Ge6": [8.02, 8.1, 7.15], "Ge7": [3.79, 7.55, 4.59], "Ge12": [1.38, 12.98, 5.2], "Ge26": [3.84, 10.17, 8.32], "Ge27": [5.07, 0.03, 8.38], "Ge30": [7.6, 5.2, 8.45], "Ge31": [1.94, 3.75, 5.7], "Ge33": [1.48, 10.0, 6.06], "Ge34": [0.84, 13.46, 2.36], "O37": [7.98, 2.14, 9.38], "O45": [6.94, 3.86, 7.55], "O47": [6.08, 2.28, 0.43], "O48": [1.85, 9.95, -0.01], "O52": [-0.06, 9.61, 6.81], "O56": [7.29, 8.66, 5.67], "O58": [0.25, 3.53, 5.38], "O59": [2.72, 3.5, 4.18], "O61": [9.33, 5.34, 8.66], "O63": [5.29, 7.96, 3.76], "O64": [5.15, 11.33, 8.01], "O66": [4.15, 4.11, 1.87], "O67": [0.96, 0.51, 6.78], "O69": [5.61, 0.48, 9.99], "O73": [1.52, 8.79, 3.59], "O74": [4.34, 7.29, 6.25], "O75": [2.59, 2.8, 6.99], "O76": [0.32, 13.7, 4.0], "O80": [1.93, 7.58, 7.8], "O81": [3.37, 10.6, 9.95], "O82": [7.88, 9.28, 8.43], "O83": [9.71, 7.83, 6.87], "O84": [5.63, 8.77, 10.08], "O86": [4.33, 6.59, 9.04], "O87": [2.15, 5.39, 6.24], "O89": [7.12, 6.68, 7.67], "O90": [7.02, 5.06, 10.08], "O93": [1.12, 11.31, 4.97], "O94": [1.16, 11.76, 2.03], "O95": [-1.82, 0.61, 10.39], "O96": [11.89, 6.94, 5.42], "O98": [5.13, 1.76, 3.11], "O100": [12.06, 5.3, 7.77], "O101": [1.75, 12.88, -0.51], "O102": [9.07, 12.61, 0.52], "O104": [7.57, 6.12, 4.39], "O106": [6.06, 1.05, 7.37], "C108": [2.18, 8.78, 4.57]}}, {"charge": "−1", "unpaired_electrons": 1, "carriers": "on or beside the defect", "lowest_of_the_charges_tried_at_fermi_levels": "unknown, as one charge has no reliable energy", "formation_energy_in_r2scan_ev": 9.36, "correction_included_in_hse06_ev": 0.24, "bonds_of_the_added_C": "Ge at 1.90, Ge at 1.91, Ge at 2.13 Å", "atoms_with_most_spin": [{"atom": "C108", "spin": 0.85}], "unpaired_electrons_tried_in_either_method": [1], "starts": {"HSE06": 1, "r²SCAN": 15}, "largest_force_ev_per_angstrom": 0.043, "relaxed_positions_of_atoms_that_moved_over_0.15_angstrom": {"Ge5": [9.38, 8.71, 2.81], "Ge6": [7.9, 8.35, 7.26], "Ge7": [3.63, 7.34, 4.85], "Ge9": [1.08, 6.59, 6.75], "Ge25": [10.76, 8.59, 5.83], "Ge28": [9.7, 2.3, 9.71], "Ge30": [7.85, 5.37, 8.42], "Ge33": [1.6, 9.87, 6.19], "Ge35": [10.69, 4.57, 7.51], "Ge36": [6.74, 7.82, 4.34], "O37": [8.0, 2.13, 9.35], "O39": [5.75, 6.34, 11.85], "O40": [-1.37, 3.14, 8.93], "O41": [10.01, 9.13, 4.36], "O51": [9.76, 2.31, 3.93], "O52": [-0.07, 9.84, 6.75], "O54": [7.67, 8.34, 2.94], "O56": [7.18, 8.77, 5.74], "O61": [9.57, 5.61, 8.36], "O63": [5.05, 8.09, 4.06], "O72": [2.41, 10.67, 7.53], "O75": [2.48, 2.85, 6.89], "O77": [4.96, 4.61, 4.49], "O79": [9.84, 3.05, 11.28], "O80": [2.13, 7.09, 8.14], "O82": [7.57, 9.47, 8.55], "O83": [9.61, 8.45, 7.12], "O84": [5.64, 8.77, 10.53], "O87": [1.94, 5.41, 5.76], "O90": [7.44, 5.05, 10.08], "O93": [1.69, 11.1, 4.94], "O95": [-1.76, 0.71, 10.38], "O96": [11.47, 7.02, 5.68], "O100": [12.27, 5.18, 7.35], "O104": [7.31, 6.16, 4.52], "O107": [10.43, 7.53, 2.04], "C108": [2.08, 8.11, 5.66]}}, {"charge": "−2", "unpaired_electrons": 0, "lowest_of_the_charges_tried_at_fermi_levels": "unknown, as one charge has no reliable energy", "formation_energy_in_r2scan_ev": 13.29, "correction_included_in_hse06_ev": 1.02, "bonds_of_the_added_C": "Ge at 1.86, Ge at 1.90, Ge at 2.12, Ge at 2.17 Å", "unpaired_electrons_tried_in_either_method": [0], "starts": {"HSE06": 2, "r²SCAN": 9}, "largest_force_ev_per_angstrom": 0.036, "relaxed_positions_of_atoms_that_moved_over_0.15_angstrom": {"Ge4": [3.72, 7.35, 7.65], "Ge6": [7.97, 8.36, 7.27], "Ge7": [3.71, 7.34, 4.91], "Ge9": [1.18, 6.52, 6.87], "Ge12": [1.6, 12.69, 5.19], "Ge25": [10.88, 8.57, 5.89], "Ge28": [9.68, 2.23, 9.71], "Ge30": [7.95, 5.36, 8.4], "Ge31": [1.72, 3.71, 5.56], "Ge33": [1.75, 9.79, 6.3], "Ge34": [0.95, 13.14, 2.32], "Ge35": [10.72, 4.46, 7.46], "Ge36": [6.76, 7.8, 4.37], "O37": [7.99, 2.03, 9.33], "O38": [2.53, 0.99, 2.19], "O39": [5.73, 6.29, 11.69], "O40": [-1.43, 3.04, 8.89], "O45": [7.25, 4.03, 7.51], "O48": [1.93, 9.94, -0.46], "O49": [9.85, 4.17, 5.95], "O51": [9.73, 2.27, 3.88], "O52": [0.04, 9.84, 6.77], "O53": [3.35, 0.6, 8.34], "O58": [0.12, 3.12, 5.28], "O61": [9.68, 5.57, 8.32], "O63": [5.1, 8.13, 4.05], "O68": [3.17, 6.38, 3.48], "O72": [2.45, 10.76, 7.62], "O73": [4.57, 8.91, 8.04], "O74": [4.59, 6.58, 6.28], "O75": [2.46, 2.81, 6.84], "O76": [0.42, 13.16, 3.96], "O77": [4.92, 4.51, 4.5], "O79": [9.82, 2.99, 11.28], "O80": [2.16, 6.75, 8.34], "O81": [3.79, 10.76, 10.09], "O82": [7.6, 9.48, 8.56], "O83": [9.69, 8.53, 7.15], "O84": [5.7, 8.8, 10.63], "O86": [4.66, 6.51, 9.03], "O87": [1.93, 5.41, 5.7], "O90": [7.57, 4.99, 10.05], "O91": [11.71, 13.62, 0.75], "O93": [1.84, 11.0, 4.99], "O94": [1.34, 11.51, 1.78], "O95": [-1.75, 0.65, 10.41], "O96": [11.56, 6.98, 5.85], "O97": [8.61, 1.65, 6.6], "O100": [12.33, 4.93, 7.24], "O104": [7.29, 6.13, 4.55], "C108": [2.41, 8.07, 6.08]}}]}